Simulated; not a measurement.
{"step": "Al(N(CH3)2)2I* → Al(N(CH3)2)2* + I*", "face": "θ-CuAl₂(001)", "about": "Part of a network of reactions for the thermal atomic layer deposition of CuAl2 on itself. The slab was cut from the crystal at rev-vdW-DF2's lattice (a = 6.044, c = 4.870 Å), and is 7.1 Å thick, with its lowest 55% of atoms held and Al outermost. In rev-vdW-DF2 it had the lowest surface energy of 29 endings of 9 low-index faces that aren't polar, each in its smallest cell, at chemical potentials midway between those of the film's equilibria with its two neighbouring solids. In rev-vdW-DF2's tests of this slab with Cl, CO and an adatom, a finer k-mesh than the energies' moved an energy of adsorption by up to 0.07 eV (5.8%), a wider cell (where the site was the same) by 0.02 eV (1.8%), and more held layers by 0.10 eV (8.0%), where the percentages are of those energies' mean size. The film is taken to be this form of the crystal, though it may grow in another, or be amorphous.", "method": "Plane-wave PAW DFT in our DFT code. rev-vdW-DF2 made the structures and vibrations, from starts that learned potentials proposed, and r²SCAN+rVV10, optB88-vdW and RPBE are single points on those structures. optB88-vdW is close kin to rev-vdW-DF2, so their agreement shows little, and RPBE has no dispersion, so it binds large fragments too weakly. A star marks what is adsorbed. Each fragment is alone in its cell on a clean face, where a film that grows is crowded and rough. Energies are electronic, with no zero-point energy unless they say so. The slab is Al64Cu24, with its lowest 48 atoms held, in a cell of 1.46 nm² by 25 Å, with a dipole correction. Its k-mesh is 3×3 for structures and 3×3 for energies, which are extrapolated from a Gaussian smearing of 0.2 eV. Each energy had a search for lower electronic states. rev-vdW-DF2's also tested for a magnet, and the other methods have spin only where it found one. Wavenumbers are with the slab held still, so by the reduced mass the stretch of a bond to one of its atoms is too low, by up to about half where that atom is much the lighter. Reactants and products are each at their lowest found, and apart, from runs that aren't among those timed here. Free molecules and solids were relaxed in rev-vdW-DF2 too, in cells and meshes of their own, and each method has one cutoff for them and the slab. Atoms count as bonded within 1.22 times the sum of their covalent radii plus 0.1 Å, and hollows of different stacking aren't told apart.", "search": "The learned potential PET-MAD began 18 scans and 40 guesses with the bonds half made, and refined the lowest, which it also tried at 24 other places. Another learned potential climbed from 32 copies of the lowest tops. DFT tried 3 of the lowest paths, and a lower one may exist. Moves between sites and conformers are taken to be faster than the step. One calculator jumped between all these structures, which is the likely cause of any warning on its trajectory's energy.", "known_errors": ["Against 15 barriers of small molecules on Ru, Rh, Ir and NiAl, derived from measurements (three are those of functionals that match molecular beams, one of them RPBE), the mean absolute error was 0.41 eV (46% of the mean size) in rev-vdW-DF2, 0.50 (55%) in r²SCAN+rVV10, 0.35 (39%) in optB88-vdW and 0.16 (18%) in RPBE. On average rev-vdW-DF2 put the 7 from the gas 0.56 eV (77%) too low, the 5 splittings on the surface 0.29 eV (31%) too low and the 3 recombinations 0.28 eV (22%) too high. In rev-vdW-DF2, 29 differences between them of over 0.2 eV (0.87 on average) were 58% off, and 86% had the right sign. So rev-vdW-DF2 missed our pass mark (0.2 eV and 25%, with differences under 50% off and 85% right in sign). RPBE met it. Trends between faces are barely tested. No measured case had a halogen, a precursor or a large ligand, or was on Mo or a silicide.", "In all 26 whole reactions that were checked against tabulated enthalpies (of metal halides, carbonyls and RuO₄), all four methods put the way from the gaseous precursor to the film too far uphill, by a mean 1.6 to 1.9 eV a molecule (47% to 57% of the mean size). Their spread doesn't show this error, and how it's shared among the steps is unknown.", "A random 162 steps were searched again on PET-MAD alone, about three times as hard and from another seed. In rev-vdW-DF2 its top was over 0.1 eV lower (about 14% of a typical barrier) in 24, and that much higher in 11. Only 10 of the lower ones were converged saddles that lead to the products, and those were at most 0.5 eV lower.", "As a test of the program alone, VASP made r²SCAN+rVV10 single points on the same structures for 1099 steps of smaller fragments without spin. Its barriers differed from our DFT code's by a mean 0.004 eV (0.6% of their mean size), and by at most 0.03."], "outcome": "The top is a saddle that was converged on DFT's forces, with a negative curvature along its mode. DFT relaxations from its two sides gave the structures before and after it. Those could stop at 0.05 eV/Å, so either may be a shelf and no true minimum.", "top_above_the_reactants_eV": {"rev-vdW-DF2": 0.67, "r²SCAN+rVV10": 0.83, "optB88-vdW": 0.68, "RPBE": 0.71, "range": "0.16 eV, 22% of their mean size (0.16 eV without RPBE)"}, "top_above_the_free_molecule_eV": {"rev-vdW-DF2": -2.18, "r²SCAN+rVV10": -2.27, "optB88-vdW": -2.26, "RPBE": -0.62, "range": "1.65 eV, 90% of their mean size (0.09 eV without RPBE)", "signs": "agree"}, "reaction_energy_eV": {"rev-vdW-DF2": 0.33, "r²SCAN+rVV10": 0.44, "optB88-vdW": 0.33, "RPBE": 0.22, "range": "0.22 eV, 67% of their mean size (0.11 eV without RPBE)", "signs": "agree"}, "rates": {"about": "By transition-state theory, at kT/h over the highest in free energy of the top and the two sides, with no tunnelling, diffusion or count of equivalent paths. Where two fragments meet, a constant is per site, and is to be multiplied by both coverages. The adsorbate's atoms vibrate harmonically on a rigid slab, with imaginary modes and those under 50 cm⁻¹ raised to that, which understates the entropy of what is loosely bound.", "°C": [200, 300, 400], "forward": {"rev-vdW-DF2_zero_point_change_to_the_top_eV": -0.02, "rev-vdW-DF2_prefactor_over_the_top_at_300_°C_per_s": "2.6e+12", "log10_rate_constant_per_s": {"rev-vdW-DF2": [5.5, 6.7, 7.6], "r²SCAN+rVV10": [3.8, 5.3, 6.4], "optB88-vdW": [5.3, 6.6, 7.5], "RPBE": [5.0, 6.4, 7.3], "range": [1.7, 1.4, 1.2], "range_without_RPBE": [1.7, 1.4, 1.2]}}, "backward": {"rev-vdW-DF2_zero_point_change_to_the_top_eV": 0.03, "rev-vdW-DF2_prefactor_over_the_top_at_300_°C_per_s": "6.2e+11", "log10_rate_constant_per_s": {"rev-vdW-DF2": [7.9, 8.5, 9.0], "r²SCAN+rVV10": [7.4, 8.2, 8.7], "optB88-vdW": [7.8, 8.4, 8.9], "RPBE": [6.3, 7.3, 7.9], "range": [1.6, 1.2, 1.1], "range_without_RPBE": [0.5, 0.3, 0.3]}}, "from_the_gas": {"about": "Of an ideal gas that is trapped at every collision, and then either leaves or takes this step, on 15 sites a nm².", "collisions_per_site_and_s_at_10_Pa": [5200.0, 4700.0, 4400.0], "log10_chance_per_collision": {"rev-vdW-DF2": [0.0, 0.0, 0.0], "r²SCAN+rVV10": [0.0, 0.0, 0.0], "optB88-vdW": [0.0, 0.0, 0.0], "RPBE": [-2.1, -3.0, -3.7], "range": [2.1, 3.0, 3.7], "range_without_RPBE": [0.0, 0.0, 0.0]}}}, "in_rev-vdW-DF2": {"apart": {"Al(N(CH3)2)2I*": "Al to 3 Al; N to 1 Al (×2)", "Al(N(CH3)2)2*": "Al to 4 Al; N to 1 Al (×2)", "I*": "I to 2 Al"}, "along_the_path": {"before": {"eV_against_the_top_on_the_structures_mesh": -0.45, "parting_Al1–I20_Å": 2.58, "bonded": "Al to 2 Al; N to 1 Al (×2)"}, "top": {"eV_against_the_top_on_the_structures_mesh": 0.0, "parting_Al1–I20_Å": 3.21, "bonded": "Al to 3 Al and 1 Cu; N to 1 Al (×2); I to 1 Al"}, "after": {"eV_against_the_top_on_the_structures_mesh": -0.33, "parting_Al1–I20_Å": 4.48, "bonded": "Al to 3 Al and 1 Cu; N to 1 Al (×2); I to 2 Al"}}, "at_the_top": {"bonds_to_the_slab_Å": {"Al1–Al(s)": [2.54, 2.75, 2.85], "Al1–Cu(s)": [2.54], "N6–Al(s)": [2.09], "N15–Al(s)": [2.08], "I20–Al(s)": [2.82]}, "own_bonds_Å": {"Al1–N6": 1.94, "C2–N6": 1.48, "N6–C7": 1.49, "Al1–N15": 1.97, "C11–N15": 1.48, "N15–C16": 1.49, "Al1–I20": 3.21}, "bader_charge_e": "not given, as its basins were doubtful", "work_function_eV": {"clean": 4.06, "with_it": 3.7}, "d_band_centre_of_the_bonded_atoms_when_clean_eV": -3.8, "largest_move_of_a_slab_atom_Å": 0.74, "wavenumbers_cm-1": "18i 35 79 83 106 130 159 167 173 185 188 215 239 257 263 272 285 318 359 372 417 429 503 541 881 885 1005 1009 1072 1075 1081 1086 1131 1133 1196 1200 1380 1383 1404 1409 1411 1417 1425 1427 1431 1440 1444 1451 2895 2899 2901 2902 2950 2958 2965 2968 2981 3003 3008 3027", "structure_Å": "Al1 0.00 0.00 1.63; C2 2.48 0.72 2.97; H3 2.05 0.84 3.97; H4 3.56 0.50 3.08; H5 2.39 1.67 2.42; N6 1.81 -0.38 2.24; C7 2.08 -1.64 2.97; H8 1.55 -2.48 2.51; H9 3.16 -1.85 2.95; H10 1.75 -1.56 4.02; C11 -0.42 2.57 3.03; H12 0.50 2.86 2.50; H13 -1.07 3.46 3.09; H14 -0.16 2.25 4.05; N15 -1.12 1.47 2.31; C16 -2.33 1.16 3.12; H17 -2.91 0.35 2.65; H18 -2.96 2.06 3.18; H19 -2.05 0.85 4.14; I20 -1.53 -2.33 3.24; Cu(s) 0.31 0.49 -0.85; Al(s) 2.45 -0.48 0.26; Al(s) -1.68 1.73 0.32; Al(s) -1.07 -2.00 0.47"}}, "notes": ["No barrier was sought between the gas and its adsorbed state."], "run_times": ["a search for a fragment's poses with the learned potential PET-MAD (108 atoms): 670 s on 16 vCPUs (AMD EPYC).", "a search for a step's saddles with the learned potential PET-MAD (108 atoms): 888 s on 16 vCPUs (Intel Xeon).", "rev-vdW-DF2 search for a saddle and its ends in our DFT code, with the learned potential PET-MAD choosing the steps, 2 runs (108 atoms): 2,015 to 2,226 s each on 16 vCPUs (Intel Xeon).", "rev-vdW-DF2 relaxation of a slab in our DFT code (88 atoms): 45 s on 16 vCPUs (AMD EPYC).", "rev-vdW-DF2 single point on a slab in our DFT code, with a search for lower electronic states, 3 runs (88 to 108 atoms): 29 to 894 s each on 16 vCPUs (AMD EPYC, Intel Xeon).", "r²SCAN+rVV10 single point on a slab in our DFT code, with a search for lower electronic states, 2 runs (88 to 108 atoms): 112 to 163 s each on 16 vCPUs (AMD EPYC).", "optB88-vdW single point on a slab in our DFT code, with a search for lower electronic states, 2 runs (88 to 108 atoms): 32 to 48 s each on 16 vCPUs (AMD EPYC).", "RPBE single point on a slab in our DFT code, with a search for lower electronic states, 2 runs (88 to 108 atoms): 34 to 39 s each on 16 vCPUs (AMD EPYC).", "searches for saddles and their ends with a learned potential, and not DFT (108 atoms): 57 s on one shared H100.", "rev-vdW-DF2 force constants of an adsorbate by finite differences in our DFT code, 4 runs (108 atoms): 641 to 2,771 s each on 16 vCPUs (AMD EPYC, Intel Xeon)."]}